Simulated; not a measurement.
{"formula": "MnPd7", "space_group": "Cmmm", "property": "electric field gradients and quadrupole couplings", "method": {"name": "r²SCAN", "program": "our DFT code", "known_error": "In our tests on 74 crystals, none a known magnet or with a U, 83 quadrupole couplings lay typically 10% from the measured ones, but small ones can be far off, and in four salts with nearly degenerate d orbitals Fe's Mössbauer splittings were mostly 1.6 to 3 times too large."}, "notes": ["The gradients are for atoms at rest. Vzz is the tensor's principal value of largest size. A coupling is the size of eQVzz/h, for the isotope's tabulated quadrupole moment Q (Stone, IAEA, INDC(NDS)-0833, 2021). A site's number counts its element's sites in the structure's order.", "The gradients are those of the magnetic state, whose order, uneven filling of the orbitals or slight distortion can give a site a gradient or an asymmetry that the structure's symmetry forbids. Where it makes a site's atoms differ, the largest is given. An NQR line leaves out the hyperfine field of that order, which would split it.", "The remaining notes are on the crystal's structure and ground state.", "r²SCAN can give a metal moments that are too large, or that the real one lacks, and can choose the wrong order."], "caution": "Some of these results are doubtful; see the notes after them.", "structure": {"cell": {"a": 5.518, "b": 11.062, "c": 3.913}, "sites": [["Mn", "2a", 0, 0, 0], ["Pd", "2b", 0.5, 0, 0], ["Pd", "4i", 0, 0.2464, 0], ["Pd", "8q", 0.2491, 0.1241, 0.5]], "relaxed_in": "r²SCAN", "starting_structure": "a guess, made by putting other elements into another crystal's structure, and relaxing or resizing it with learned potentials"}, "values": {"sites": {"Mn": {"Vzz_1e21_V_per_m2": 0.46, "asymmetry": 0.92, "Vzz_axis": "along a (towards a neighbouring Pd)", "isotope": "55Mn", "quadrupole_coupling_size_MHz": 3.71, "highest_NQR_line_MHz": 0.994}, "Pd1": {"Vzz_1e21_V_per_m2": 1.46, "asymmetry": 0.21, "isotope": "105Pd", "quadrupole_coupling_size_MHz": 23.4, "highest_NQR_line_MHz": 6.95}, "Pd2": {"Vzz_1e21_V_per_m2": 0.86, "asymmetry": 0.08, "isotope": "105Pd", "quadrupole_coupling_size_MHz": 13.8, "highest_NQR_line_MHz": 4.13}, "Pd3": {"Vzz_1e21_V_per_m2": -0.52, "asymmetry": 0.75, "isotope": "105Pd", "quadrupole_coupling_size_MHz": 8.35, "highest_NQR_line_MHz": 2.3}}}, "ground_state": {"method": "r²SCAN", "program": "our DFT code", "energy_above_hull_meV_per_atom": 3, "magnetic_order": "ferromagnetic"}, "notes_on_the_results": {"notes": ["By Löwdin's projections, Mn's d orbitals hold 5.42 electrons, and dxy + dx²−y² − (dxz + dyz)/2 − dz² is 0.00, with z along the axis of Vzz. These counts move charge from anions to cations, so they compare only between sites with like neighbours, and to about 0.03 electron. A positive imbalance makes Vzz more positive, but uneven p orbitals, which aren't counted, often outweigh it.", "The gradient at Pd1, Pd2 and Pd3 is what is left of large parts that cancel. In our repeats of gradients over 0.3 × 10²¹ V/m² that passed our other checks, our DFT code's and VASP's sizes differed by over a quarter at 3 of 36 sites of Pd and 12 of 55 of Pt.", "At Pd1, Pd2 and Pd3, a coarser mesh of k-points may change the gradient by up to a quarter, or by 0.04 × 10²¹ V/m² where it is small.", "Where the asymmetry is near 1, Vzz's sign and axis say little."]}, "run_times": {"this_property": ["Our DFT code, r²SCAN single point with electric field gradients, 2 runs (8 atoms, spin-polarised): 56 s (1,536 k-points) and 2.0 min (3,456 k-points) on 16 vCPUs (AMD EPYC).", "Our DFT code, r²SCAN single point (8 atoms, 864 k-points, spin-polarised): 43 s on 16 vCPUs (AMD EPYC).", "Together these used 58 vCPU-minutes."]}}